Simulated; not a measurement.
{"formula": "Ba4OI6", "space_group": "P6_3mc", "property": "relaxed structure and formation energy", "method": {"name": "r²SCAN+rVV10", "program": "our DFT code"}, "notes": ["A learned potential took the relaxation's first steps, and DFT finished it. No distortion of lower symmetry was looked for, except any that an order of spins or orbitals brings, so the crystal may be unstable against one.", "The values with spin–orbit coupling rest on a further run, with no atom moved. All the others leave it out. In our tests on six compounds, our DFT code and VASP differed by 0.01 eV per atom on average in the coupling's effect on the formation energy.", "The hull is built from a list of measured and predicted phases of these elements, in the same method. Most of those were relaxed by a learned potential and then loosely by DFT, which in a few left the potential's cell as it was.", "A label such as Ba1 counts that element's sites, in the structure's order.", "The formation energy is relative to bcc Ba, O₂ molecules and solid I₂.", "Our list of phases has no other structure of this formula, so none was compared.", "The gap of a halide in r²SCAN+rVV10 is typically 25 to 35% too narrow, by our tests.", "With spin–orbit coupling a gap in r²SCAN+rVV10 is usually too narrow, so it needn't be nearer the real one than the gap without."], "caution": "Some of these results are doubtful; see the notes after them.", "values": {"formation_energy_eV_per_atom": -2.308, "energy_above_hull_meV_per_atom": 0, "cohesive_energy_eV_per_atom": 4.17, "band_gap_eV": 4.42, "gap_is_direct": false, "least_direct_gap_eV": 4.45, "density_g_per_cm3": 5.1, "volume_Å3_per_atom": 39.27, "magnetic_order": "none", "formation_energy_with_spin_orbit_eV_per_atom": -2.294, "band_gap_with_spin_orbit_eV": 4.11, "least_direct_gap_with_spin_orbit_eV": 4.22, "dimensions_of_bonding": 3, "is_polar": true, "nearest_neighbours_Å": {"Ba–O": 2.52, "Ba–I": 3.48}, "neighbours": {"Ba1": "1 O at 2.52 Å, 9 I (3 at 3.60, 3 at 3.71 and 3 at 4.10 Å) and 3 Ba at 4.11 Å", "Ba2": "1 O at 2.56 Å and 7 I at 3.48 to 3.68 Å", "O": "4 Ba (1 at 2.52 and 3 at 2.56 Å)", "I1": "4 Ba (1 at 3.48, 2 at 3.53 and 1 at 3.71 Å)", "I2": "6 Ba at 3.57 to 4.10 Å"}, "lowest_mixture_of_other_formulas": [{"formula": "BaI2", "space_group": "Pnma", "share_of_atoms": 0.545, "formation_energy_eV_per_atom": -2.096, "structure_is_from": "the Materials Project"}, {"formula": "Ba2OI2", "space_group": "Ibam", "share_of_atoms": 0.455, "formation_energy_eV_per_atom": -2.505, "structure_is_from": "the Materials Project"}], "energy_above_that_mixture_meV_per_atom": -26}, "measured": ["Measured at 150 K: a = 10.838 Å and c = 8.410 Å (Barker et al., Acta Crystallographica E, 2001; COD 2200255). The relaxed volume is 1.0% larger. In the measured cell, the relaxed fractional coordinates put every atom within 0.02 Å of its measured place.", "Measured: volume 38.89 Å³/atom (150 K, diffraction)."], "structure": {"cell": {"a": 10.879, "c": 8.428}, "sites": [["Ba", "2b", "1/3", "2/3", 0], ["Ba", "6c", 0.2041, 0.7959, 0.393], ["O", "2b", "1/3", "2/3", 0.2989], ["I", "6c", 0.1363, 0.8637, 0.0083], ["I", "6c", 0.4679, 0.5321, 0.6966]], "relaxed_in": "r²SCAN+rVV10", "before_relaxation": {"source": "a measured one from the Crystallography Open Database", "space_group": "P6_3mc", "cell": {"a": 10.838, "c": 8.41}, "sites": [["Ba", "2b", "1/3", "2/3", 0], ["Ba", "6c", 0.2036, 0.7964, 0.3942], ["O", "2b", "1/3", "2/3", 0.3022], ["I", "6c", 0.1367, 0.8633, 0.0099], ["I", "6c", 0.4677, 0.5323, 0.6971]]}}, "notes_on_the_results": {"notes": ["Through its 1 O and 9 I, Ba1 shares faces with 9 Ba, edges with 3 Ba, and corners with 6 Ba. Through its 1 O and 7 I, Ba2 shares faces with 5 Ba, edges with 5 Ba, and corners with 6 Ba.", "The relaxed crystal is itself among the listed phases, one from the Materials Project, and the Materials Project or the COD lists a sample in its space group.", "No moments survive from a start with parallel spins.", "The band gap is indirect, from Γ to a point near k = (0.5, 0, 0.13). The least direct gap lies at a point near k = (0.5, 0, 0.13). Here k is in the reciprocal axes of the conventional cell.", "Its band edges weren't searched for again with spin–orbit coupling, so its gap with that may be too wide."], "on_the_method": {"known_error": "On compounds with a large volume per atom in our tests, it missed measured formation enthalpies by 0.06 eV per atom and volumes by 1.7% on average. Its competing phases and elements may have used any of our builds. Put on one zero, their energies agreed within 0.13 meV per atom in nine of ten, but about one magnetic run in fifty ended in another state."}}, "run_times": {"relaxation_and_ground_state": ["Our DFT code, r²SCAN+rVV10 single point (22 atoms, 3×3×3 k-mesh, spin-polarised): 21 s on 16 vCPUs (AMD EPYC).", "Our DFT code, r²SCAN+rVV10 single point (22 atoms, 12 k-points): 18 s on 4 vCPUs (AMD EPYC).", "Our DFT code, r²SCAN+rVV10 relaxation, 2 runs (22 atoms): 25 s (80 k-points, 2 steps) and 26 s (3×3×3 k-mesh, 6 steps) on 16 vCPUs (AMD EPYC).", "Our DFT code, r²SCAN+rVV10 single point with band energies, 3 runs (22 atoms, 3×3×3 k-mesh): from 18 s (bands at 9 k-points) to 32 s (bands at 28 k-points) on 16 vCPUs (AMD EPYC), summing to 75 s.", "Our DFT code, r²SCAN+rVV10+SOC single point with band energies (22 atoms, 12 k-points, bands at 11 k-points): 53 s on 16 vCPUs (AMD EPYC).", "Together these used 55 vCPU-minutes."]}}